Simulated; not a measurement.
{"formula": "CuMnCr4S8", "space_group": "F-43m", "property": "magnetocrystalline anisotropy and orbital moments", "method": {"name": "r²SCAN with spin–orbit coupling, by second variation with a local stand-in for r²SCAN's exchange–correlation kernel in the spins' response", "program": "dft", "known_error": "We haven't tested its orbital moments against measurements."}, "notes": ["Orbital moments are means over a site's atoms, within atomic spheres, in second variation, and positive where parallel to the atom's spin.", "The finest k-mesh has 216 points, with 140 empty bands and a smearing of 0.1 eV.", "An element's sites are numbered as they come in the structure.", "The remaining notes are on the crystal's structure and ground state.", "Without a U, r²SCAN can turn an insulating sulfide or selenide with moments into a metal, as r²SCAN did GaV₄S₈ in our tests, though most such metals had no gap in HSE06 either.", "r²SCAN can give a metal moments that are too large, or that the real one lacks, and can choose the wrong order."], "caution": "The crystal's structure or ground state is in some doubt; see the notes after the results.", "values": {"anisotropy_constant_MJ_per_m3": null, "spin_magnetisation_T": 0.75, "orbital_moments_μB": {"spins along a": {"Cu": 0.018, "Cr": -0.019}}}, "structure": {"cell": {"a": 9.978}, "sites": [["Cu", "4a", 0, 0, 0], ["Mn", "4c", 0.25, 0.25, 0.25], ["Cr", "16e", 0.6271, 0.6271, 0.6271], ["S", "16e", 0.3854, 0.3854, 0.3854], ["S", "16e", 0.8673, 0.8673, 0.8673]], "relaxed_in": "r²SCAN", "starting_structure": "a calculated one, made by putting other elements into a structure from the Materials Project or the Crystallography Open Database and relaxing it with the learned potential PET-OMat"}, "ground_state": {"method": "r²SCAN", "program": "dft", "energy_above_hull_meV_per_atom": 5, "magnetic_order": "ferromagnetic"}, "notes_on_the_results": {"notes": ["Spin–orbit coupling is added to the collinear state by second variation. In r²SCAN the spin moments within atomic spheres are Cu −0.18, Mn 4.00, Cr 2.80, S1 −0.09, S2 −0.12 μB.", "The crystal and its order are cubic, so to second order in the coupling no direction is favoured. The fourth-order constant that is left isn't calculated. In a metal it is usually some hundredths of a MJ/m³, but can be much more where an atom has a large orbital moment.", "The remaining notes are on the crystal's structure and ground state.", "The Mn ions lie on a symmetry axis and, by a rough count from the net moment, may have their d level partly filled, and no run started from a Jahn–Teller distortion that alternates from ion to ion. So r²SCAN could have missed a gap that needs such a distortion, or an order of the orbitals or charges.", "The ground state's Fermi level lies about 0.3 eV below a gap of about 0.9 eV, with 1 hole between them for every 14 atoms."]}, "run_times": {"this_property": ["r²SCAN single point with force-theorem magnetic anisotropy (14 atoms, 6×6×6 k-mesh, spin-polarised): 64 s on 16 vCPUs (AMD EPYC)."]}}